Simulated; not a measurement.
{"formula": "La2AcPuO8", "space_group": "P2/m", "property": "effective masses", "method": {"name": "r²SCAN without spin–orbit coupling or phonons, as the bare bands' conductivity masses, averaged over each edge's carriers at 300 K", "program": "The DFT code and BoltzTraP2 26.3.1", "known_error": "We have no test on magnets or on bands as narrow as its electrons', whose masses depend strongly on the functional, and whose real carriers often hop as small polarons."}, "notes": ["A carrier's mass is the harmonic mean over directions.", "The distance to the next band is the least at one k-point, among the states within 0.1 eV of the edge.", "A density-of-states mass is that of one band with both spins which would hold as many carriers.", "The moments are held in their order, which a real crystal may have lost at 300 K. Another order, even of nearly the same energy, can halve or double a heavy mass.", "Values are capped at 50 mₑ. A heavier mass is only rough, and the interpolation's noise can make it far too light.", "In reality an actinide's 5f bands are much changed by spin–orbit coupling and by correlation, which are left out, so the figures for any edge that is made of them are only a rough guide.", "Coordinates of k are in the reciprocal axes of the conventional cell.", "The remaining notes are on the crystal's structure and ground state.", "A partly filled 5f shell has several states in r²SCAN, and a calculation can end in one that is up to 0.1 eV per atom above the lowest, with another gap and another ranking of the magnetic orders.", "r²SCAN puts the filled 5f levels of plutonium too high and the empty ones too low, so the real gap may be much wider than r²SCAN's, as it was by 1.5 to 2 eV in our tests of three dioxides.", "With spin–orbit coupling a gap in r²SCAN is usually too narrow, so it needn't be nearer the real one than the gap without.", "r²SCAN can choose the wrong magnetic order, or give one to a crystal that really has none."], "caution": "Some of these results are doubtful; see the notes after them.", "values": {"electron_mass_mₑ": 6.4, "electron_masses_by_direction_mₑ": {"at 17° from the normal to the ab plane": 3.1, "at 17° from a": 7.6, "along b": "over 50"}, "electron_density_of_states_mass_mₑ": 3.8, "effective_density_of_conduction_states_at_300_K_per_cm3": 1.9e+20, "conduction_bottom_at": "zone-boundary point k = (0, 0.5, 0)", "distance_to_the_next_conduction_band_of_its_spin_eV": 0.23, "distance_to_the_conduction_bottom_of_the_other_spin_eV": 0.21, "hole_mass_mₑ": 1.9, "hole_masses_by_direction_mₑ": {"at 2° from the normal to the ab plane": 0.71, "at 2° from a": 8.8, "along b": 19}, "hole_density_of_states_mass_mₑ": 2.5, "effective_density_of_valence_states_at_300_K_per_cm3": 9.7e+19, "valence_top_at": "Γ", "distance_to_the_next_valence_band_of_its_spin_eV": 0.17, "distance_to_the_valence_top_of_the_other_spin_eV": 0.06}, "structure": {"cell": {"a": 4.206, "b": 7.732, "c": 5.65, "beta": 96.49}, "sites": [["La", "2i", 0, 0.248, 0], ["Ac", "1g", 0.5, 0, 0.5], ["Pu", "1h", 0.5, 0.5, 0.5], ["O", "2m", 0.011, 0, 0.762], ["O", "2n", 0.0968, 0.5, 0.2969], ["O", "4o", 0.4441, 0.2931, 0.7294]], "relaxed_in": "r²SCAN", "starting_structure": "a calculated one from the Alexandria database"}, "ground_state": {"method": "r²SCAN", "program": "dft", "energy_above_hull_meV_per_atom": 43, "magnetic_order": "ferromagnetic", "kind_of_order_is_decided_in_this_method": false}, "notes_on_the_results": {"notes": ["Electrons, whose edge lies at the zone-boundary point k = (0, 0.5, 0): 3.12 mₑ at 17° from the normal to the ab plane, 7.56 at 17° from a and 65 along b, with a harmonic mean of 6.41. Their density-of-states mass, that of one band with both spins which would hold as many carriers as all their valleys do, is 3.84 mₑ. At the edge's own wavevector, the next band of its spin lies 0.33 eV higher. Among the states within 0.1 eV of the edge, that vertical distance falls to about 0.23 eV. The other spin's edge lies about 0.21 eV higher.", "HSE06 puts the conduction bottom at Γ, so the electrons' masses may differ from these.", "HSE06 puts the valence top at zone-boundary point k = (0, 0.5, 0), so the holes' masses may differ from these.", "The gap of these bands, 1.08 eV, is well under HSE06's, 2.09, so their edges may be other states than the real ones, or have other shapes.", "The remaining notes are on the crystal's structure and ground state.", "The ground state's moments on plutonium are the spins alone, without the orbital moments that spin–orbit coupling brings. The real moments on plutonium, and their order, may be quite different, or they may vanish.", "The magnetic order is undecided, since the lowest states are too close to rank with confidence.", "The gap depends on the order: in r²SCAN and on the same k-points, another state, with opposed spins and no net moment, has a gap that is 0.12 eV wider."]}, "run_times": {"this_property": ["r²SCAN single point with band energies, 5 runs (12 atoms, 216 k-points, spin-polarised): from 49 s (bands at 100 k-points) to 1.8 min (bands at 320 k-points) on 16 vCPUs (Intel Xeon), summing to 6.3 min.", "BoltzTraP2, band interpolation and Boltzmann transport (12 atoms, 10 bands, 621 irreducible k-points): 8 s on 4 vCPUs (AMD EPYC).", "Together these used 1.7 vCPU-hours."]}}